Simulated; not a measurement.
{"formula": "V2OF4", "space_group": "C2/c", "property": "refractive index and optical absorption", "method": {"name": "r²SCAN+U by independent particles, moved to HSE06's gap, without excitons, local fields, phonons or spin–orbit coupling", "program": "dft", "known_error": "We have no test on magnets, and in our tests on 54 other crystals with direct gaps over 1.2 eV, it missed the refractive index measured below the gap by 3% on average."}, "notes": ["The onsets share the error of HSE06's gap. In our tests on seven magnetic oxides of Ti or V, HSE06's gap was 0.9 to 2.2 eV wider than the measured one.", "The remaining notes are on the crystal's structure and ground state.", "In our tests on five chlorides and bromides, the gap in r²SCAN with a U was up to 1.5 eV too narrow. We have tested no fluoride, whose gap may be several eV too narrow.", "r²SCAN+U can choose the wrong magnetic order, or give one to a crystal that really has none."], "caution": "Some of these results are doubtful; see the notes after them.", "values": {"refractive_index_at_long_wavelengths": 2.02, "electronic_permittivity": 4.41, "refractive_index_at_589_nm": 2.26, "refractive_index_at_589_nm_by_polarisation": {"nearly perpendicular to the ab plane": 1.65, "at 4° from b": 1.66, "at 6° from a": 3.48}, "birefringence_at_long_wavelengths": 1.195, "birefringence_at_589_nm": 1.831, "abbe_number": 3.8, "onset_of_direct_absorption_at_1_per_μm_eV": 2.93, "onset_above_band_gap_eV": 0.03, "onset_of_direct_absorption_at_10_per_μm_eV": 2.93, "direct_absorption_at_589_nm_per_μm": 0, "efficiency_of_an_ideal_solar_cell_0.5_μm_thick_by_direct_absorption_percent": 5.3}, "structure": {"cell": {"a": 12.613, "b": 4.823, "c": 5.559, "beta": 104.22}, "sites": [["V", "8f", 0.136, 0.2429, 0.281], ["O", "4e", 0, 0.1367, 0.25], ["F", "8f", 0.1136, 0.4162, 0.9532], ["F", "8f", 0.2022, 0.0826, 0.631]], "relaxed_in": "r²SCAN+U (U = 1 eV on V)", "starting_structure": "a calculated one from the Alexandria database"}, "ground_state": {"method": "r²SCAN+U", "program": "dft", "energy_above_hull_meV_per_atom": 68, "magnetic_order": "antiferromagnetic"}, "notes_on_the_results": {"notes": ["Every transition is moved up by 1.52 eV, which makes the least direct gap 2.93 eV, as in HSE06. The band gap in HSE06 is 2.90 eV, and without phonons nothing is absorbed between the two.", "The transition across r²SCAN+U's least direct gap is weak: its Kane energy 2|p|²/m is 0.40 eV, as a mean over polarisations. That is summed over the 2 transitions within about 0.03 eV of the lowest. No transition at that point up to 3.0 eV higher has a mean Kane energy of 1 eV. But absorption is strong just above that gap, so the transition across the least direct gap doesn't describe the edge.", "The polarisations' onsets lie close together: their spread, from where one reaches 1 per μm to where all do, is 0.06 eV.", "Up to 10 eV, the mean ε₂, smoothed by 0.1 eV, has 5 peaks, of which the lowest in energy and the most prominent are 19 at 3.2 eV, 1.2 at 6.2 eV, 2.1 at 8.6 eV and 3.3 at 9.6 eV.", "The mean indices, the absorption, its onsets and the efficiency are from n and k averaged over the three principal polarisations, whose permittivities are the eigenvalues of the complex tensor. The electronic permittivity is the mean of those eigenvalues in the static limit, and so needn't be the mean index squared.", "Sunlight (AM1.5G) offers 2.5 mA/cm² above the band gap of 2.90 eV, of which a film 500 nm thick on a mirror, with no reflection at its front, absorbs 2.2. With only the radiative loss of a perfect absorber with that gap, a film's efficiency would be 5.3%. That is as uncertain as the absorption near the edge.", "At photon energies where a polarisation has a negative ε₁ and an ε₂ under 0.05, it reflects light and hardly absorbs it, so its k counts as zero in the absorption, the onsets and the efficiency. Part of the solar current comes from photon energies at which a polarisation has a negative ε₁, and a flat face would reflect over 90% of its light. Leaving those k out would lower the efficiency from 5.3 to 4.8%.", "The shift exceeds the gap that it corrects, so the strength of the absorption near the edge is uncertain. Where that absorption is strong, the index is uncertain too, even at long wavelengths. In a magnet one shift for all transitions is crude, and those within an ion's own shell, which colour many such crystals, are missing."]}, "run_times": {"this_property": ["HSE06 single point with band energies (28 atoms, 24 k-points, bands at 5 k-points, spin-polarised): 91 s on 16 vCPUs (AMD EPYC).", "r²SCAN+U single point with independent-particle optics (28 atoms, 144 k-points, 235 bands, k·p interpolation between the k-points, spin-polarised): 1.9 min on 16 vCPUs (AMD EPYC).", "r²SCAN+U single point with independent-particle optics (28 atoms, 144 k-points, 1 k-point for the optics, 75 empty bands, spin-polarised): 82 s on 16 vCPUs (AMD EPYC).", "Together these used 77 vCPU-minutes."]}}